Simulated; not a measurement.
{"formula": "Nd2Si2O7", "space_group": "P2_1/c", "property": "Bader charges", "method": {"name": "r²SCAN, with Bader's analysis of the density", "program": "our DFT code", "known_error": "In our tests on ten compounds of lanthanides with 4f in the core, our DFT code's charge on the lanthanide was 0.03 to 0.08 e higher than VASP's, and no other element's differed by more."}, "notes": ["Sites are numbered by element in the order of the structure's list, and are given only where an element's atoms differ by 0.05 e or more.", "A Bader charge is not an oxidation state: in a salt it's usually smaller, and in an alloy it also counts how the atoms share the space.", "Our own script averages the atoms' charges, and gives any maximum of the density on a bond between two like atoms of a non-metal or metalloid to those atoms.", "The remaining notes are on the crystal's structure and ground state.", "The measured crystal that matches it was made under high pressure, and may be only metastable at normal pressure.", "Nd is calculated as trivalent, with its 4f electrons held in the core, so their moment and levels are left out. Its PAW file is pslibrary's, regenerated with an added f projector that was set by agreement with VASP.", "The gap in r²SCAN is usually too narrow, but the 4f levels that are left out, above all Pr's and Tb's, can really lie inside a wide gap, and make the real one narrower still."], "values": {"mean_charges_e": {"Nd": 2.31, "Si": 3.31, "O": -1.6}, "charges_of_unlike_sites_e": {"O1": -1.6, "O2": -1.58, "O3": -1.58, "O4": -1.59, "O5": -1.59, "O6": -1.59, "O7": -1.7}, "mean_basin_volumes_Å3": {"Nd": 16.1, "Si": 2.8, "O": 14.1}}, "structure": {"cell": {"a": 6.681, "b": 6.738, "c": 12.8, "beta": 108.46}, "sites": [["Nd", "4e", 0.0306, 0.1061, 0.3606], ["Nd", "4e", 0.3613, 0.1854, 0.1576], ["Si", "4e", 0.2055, 0.5745, 0.393], ["Si", "4e", 0.3948, 0.6743, 0.0852], ["O", "4e", 0.0022, 0.7178, 0.3358], ["O", "4e", 0.1619, 0.1071, 0.9634], ["O", "4e", 0.2231, 0.007, 0.5494], ["O", "4e", 0.2892, 0.504, 0.2928], ["O", "4e", 0.3034, 0.6738, 0.657], ["O", "4e", 0.3811, 0.0828, 0.3438], ["O", "4e", 0.4011, 0.7139, 0.4711]], "relaxed_in": "r²SCAN", "starting_structure": "a measured one from the Crystallography Open Database"}, "ground_state": {"method": "r²SCAN", "program": "our DFT code", "energy_above_hull_meV_per_atom": 0, "magnetic_order_without_4f_moments": "none"}, "run_times": {"this_property": ["Our DFT code, r²SCAN single point with Bader charges (44 atoms, 72 k-points): 39 s on 16 vCPUs (AMD EPYC)."]}}